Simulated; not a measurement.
{"material": "SrZr₀.₂₅Hf₀.₇₅O₃/KTaO₃ on SrZr₀.₂₅Hf₀.₇₅O₃(001)", "family": "junctions of perovskite oxides", "design": {"substrate": "SrZr0.25Hf0.75O3", "face": "001", "first": "SrZr0.25Hf0.75O3", "second": "KTaO3"}, "junction": "SrZr₀.₂₅Hf₀.₇₅O₃/KTaO₃ on SrZr₀.₂₅Hf₀.₇₅O₃(001)", "structure": "perovskite", "substrate": "SrZr₀.₂₅Hf₀.₇₅O₃", "face": "(001)", "method": {"program": "dft", "version": "0.2.0 for most permittivities and relaxations of superlattices", "settings": "PAW at 520 eV. Each layer is relaxed in r²SCAN as a strained bulk crystal. Its band edges are those of a dielectric-dependent hybrid, which is PBE0 with its share of exact exchange set once to the inverse of the layer's electronic permittivity in r²SCAN. r²SCAN adds the shifts from a finer k-mesh and from spin–orbit coupling. The potentials at the atoms of an r²SCAN superlattice line up the two layers, whose middles are held while the interfaces relax, and the barriers are the mean of its two interfaces'."}, "check_against_measurements": {"summary": "The barrier for holes was compared with five measured junctions (Schafranek et al., 2011; Treske et al., 2015; Baniecki et al., 2017; Kim et al., 2019; Hoffmann et al., 2026), which are too few for a verdict. Two of the five are photoemission values that their authors think 0.3 and 0.4 eV too small, and two more junctions were left out since laboratories disagree. Its mean error was 0.58 eV in a value, more than the measured values' mean size of 0.34 eV, and 0.43 eV in a change between two junctions, which beats predicting no change (0.73 eV) only through one of the five. Two barriers calculated as 1.1 eV were measured as 0.16 and 0.30 eV, and one calculated as −0.54 eV as 0.15 eV. HSE06, which hadn't been chosen beforehand, did better on the same five, with 0.37 eV in a value and 0.16 eV in a change. The barrier for electrons did worse than predicting no change, with a mean error of 1.2 eV on six junctions, whose values were derived from valence offsets and gaps, or from tunnelling fits that their authors call underestimates (Kim et al., 2017 and 2019; Cho et al., 2021). Alloys and the gaps are unchecked.", "properties": {"barrier for holes": {"bar": "missed, with too few cases, an error in a change of 0.43 eV, against a bar of 0.35 and 0.73 for predicting no change, and an error in a value of 0.58 eV, against a bar of 0.17", "least_change_taken_as_resolved": "0.75 eV"}}, "failed": {"barrier for electrons": "an error in a change of 0.83 eV, against a bar of 0.13 and 0.27 for predicting no change"}}, "warnings": "An alloy is one small ordered cell, the interfaces are undoped, and the atoms don't vibrate. Whether a layer could be grown, or would relax its strain, separate or take another structure, is untested. Each bulk layer keeps a centre of inversion, so a ferroelectric is calculated unpolarised. The superlattice's free planes can polarise. In five junctions with a titanate, barring their moves in the plane changed the r²SCAN line-up by up to 0.05 eV. Relaxed in the DFT code's r²SCAN, eleven alloys' lattice constants lay from 0.1% below to 0.8% above the interpolated ones, so an alloy's strains can be out by that much. Two B cations in equal amounts are in rock-salt order, whose gap may be far from a random alloy's. The layers share an AO plane at one interface and a BO₂ plane at the other, and the barriers are the mean of the two. Those planes leave no charge even where the cations' valences differ, so any electron gas is left out.", "definitions": "The barrier for electrons is the second layer's conduction edge less the first's, and that for holes is the first's valence edge less the second's. Of the four methods, the last is the result, and the only one that the check against measurements speaks of. The substrate only sets the lattice in the plane. Strain is positive under tension, against a lattice that in an alloy is interpolated linearly between calculated ones.", "barriers_from_the_first_layer_into_the_second_eV": {"r²SCAN": {"electrons": -1.915, "holes": -0.247}, "HSE06": {"electrons": -1.977, "holes": -0.294}, "dielectric-dependent hybrid": {"electrons": -2.103, "holes": -0.554}, "that hybrid with spin–orbit coupling": {"electrons": -2.208, "holes": -0.51}}, "calculated_alignment": "straddling (type I)", "layers": [{"material": "SrZr₀.₂₅Hf₀.₇₅O₃", "is_an_ordered_model_of_an_alloy": true, "strains_along_the_cell_vectors_in_the_plane_percent": [0.0, 0.0], "principal_strains_in_the_plane_percent": [0.0, 0.0], "strain_along_the_growth_percent": -0.09, "mean_bonds_A": {"Zr–O": 2.096, "Hf–O": 2.083}, "mean_B_O_B_angles_degrees": {"in the plane": 157.5, "across the plane": 156.9}, "electronic_permittivity_r2scan": 4.12, "share_of_exact_exchange": 0.243, "orbitals_of_the_edges_r2scan": {"valence": {"O 2p": 0.981, "Hf 5p": 0.007, "Hf 4f": 0.007}, "conduction": {"O 2p": 0.024, "Zr 4d": 0.425, "Hf 5d": 0.549}}, "gap_eV": {"r²SCAN": 4.602, "HSE06": 5.651, "dielectric-dependent hybrid": 6.347, "that hybrid with spin–orbit coupling": 6.275}, "structure_before_relaxing_A": {"symbols": ["O", "O", "O", "O", "O", "O", "O", "O", "O", "O", "O", "O", "Zr", "Hf", "Hf", "Hf", "Sr", "Sr", "Sr", "Sr"], "cell": [[5.788, 0.0, 0.0], [0.0, 5.788, 0.0], [0.0, 0.0, 8.185]], "positions": [[1.3023, 1.5917, -0.204637], [4.1963, 1.3023, 0.204637], [1.5917, 4.4857, -0.204637], [4.4857, 4.1963, 0.204637], [0.289383, 0.0, 2.04625], [2.604617, 2.894, 2.04625], [1.3023, 1.5917, 4.297137], [4.1963, 1.3023, 3.887863], [1.5917, 4.4857, 4.297137], [4.4857, 4.1963, 3.887863], [-0.289383, 0.0, 6.13875], [3.183383, 2.894, 6.13875], [0.0, 0.0, 0.0], [2.894, 2.894, 0.0], [0.0, 0.0, 4.0925], [2.894, 2.894, 4.0925], [2.894, 0.0, 2.04625], [0.0, 2.894, 2.04625], [2.894, 0.0, 6.13875], [0.0, 2.894, 6.13875]]}, "structure_after_relaxing_A": {"symbols": ["O", "O", "O", "O", "O", "O", "O", "O", "O", "O", "O", "O", "Zr", "Hf", "Hf", "Hf", "Sr", "Sr", "Sr", "Sr"], "cell": [[5.788, 0.0, 0.0], [0.0, 5.788, 0.0], [-0.001025, -0.002255, 8.177952]], "positions": [[1.249193, 1.653652, 7.873502], [4.131787, 1.248306, 0.302326], [1.655188, 4.53744, 7.875626], [4.537782, 4.132093, 0.304449], [0.410017, 0.091399, 2.053233], [2.48799, 2.98133, 2.045475], [1.266221, 1.627263, 4.392434], [4.160243, 1.26514, 3.787833], [1.626732, 4.520606, 4.390119], [4.520754, 4.158482, 3.785517], [5.376959, -0.093654, 6.124718], [3.298985, 2.804415, 6.132477], [0.0, 0.0, -0.0], [2.894, 2.894, 0.0], [-0.000512, -0.001127, 4.088976], [2.893488, 2.892873, 4.088976], [2.925196, -0.153431, 2.050136], [-0.031268, 2.741704, 2.050839], [2.861779, 0.151176, 6.127816], [0.030243, 3.044041, 6.127113]]}}, {"material": "KTaO₃", "is_an_ordered_model_of_an_alloy": false, "strains_along_the_cell_vectors_in_the_plane_percent": [2.57, 2.57], "principal_strains_in_the_plane_percent": [2.57, 2.57], "strain_along_the_growth_percent": -0.86, "mean_bonds_A": {"Ta–O": 2.024}, "mean_B_O_B_angles_degrees": {"in the plane": 180.0, "across the plane": 180.0}, "electronic_permittivity_r2scan": 5.0, "share_of_exact_exchange": 0.2, "orbitals_of_the_edges_r2scan": {"valence": {"O 2p": 1.0}, "conduction": {"Ta 5d": 1.0}}, "gap_eV": {"r²SCAN": 2.44, "HSE06": 3.38, "dielectric-dependent hybrid": 3.691, "that hybrid with spin–orbit coupling": 3.557}, "structure_before_relaxing_A": {"symbols": ["O", "O", "O", "O", "O", "O", "O", "O", "O", "O", "O", "O", "Ta", "Ta", "Ta", "Ta", "K", "K", "K", "K"], "cell": [[5.788, 0.0, 0.0], [0.0, 5.788, 0.0], [0.0, 0.0, 7.859444]], "positions": [[1.3023, 1.5917, -0.196496], [4.1963, 1.3023, 0.196496], [1.5917, 4.4857, -0.196496], [4.4857, 4.1963, 0.196496], [0.289385, 0.0, 1.964861], [2.604615, 2.894, 1.964861], [1.3023, 1.5917, 4.126218], [4.1963, 1.3023, 3.733226], [1.5917, 4.4857, 4.126218], [4.4857, 4.1963, 3.733226], [-0.289385, 0.0, 5.894583], [3.183385, 2.894, 5.894583], [0.0, 0.0, 0.0], [2.894, 2.894, 0.0], [0.0, 0.0, 3.929722], [2.894, 2.894, 3.929722], [2.894, 0.0, 1.964861], [0.0, 2.894, 1.964861], [2.894, 0.0, 5.894583], [0.0, 2.894, 5.894583]]}, "structure_after_relaxing_A": {"symbols": ["O", "O", "O", "O", "O", "O", "O", "O", "O", "O", "O", "O", "Ta", "Ta", "Ta", "Ta", "K", "K", "K", "K"], "cell": [[5.788, 0.0, 0.0], [0.0, 5.788, 0.0], [0.0, 0.0, 7.911497]], "positions": [[1.446976, 1.447024, 7.911481], [4.340976, 1.446976, 1.6e-05], [1.447024, 4.341024, 7.911481], [4.341024, 4.340976, 1.6e-05], [7.4e-05, -6.8e-05, 1.977874], [2.893926, 2.893932, 1.977874], [1.446976, 1.447024, 3.955764], [4.340976, 1.446976, 3.955732], [1.447024, 4.341024, 3.955764], [4.341024, 4.340976, 3.955732], [5.787926, 6.8e-05, 5.933622], [2.894074, 2.894068, 5.933622], [0.0, -0.0, 0.0], [2.894, 2.894, 0.0], [0.0, -0.0, 3.955748], [2.894, 2.894, 3.955748], [2.894052, -0.000138, 1.977874], [-5.2e-05, 2.893862, 1.977874], [2.893948, 0.000138, 5.933622], [5.2e-05, 2.894138, 5.933622]]}}], "superlattice": {"thicknesses_A": {"KTaO₃": 21.8, "SrZr₀.₂₅Hf₀.₇₅O₃": 26.6}, "atoms_held": [1, 3, 6, 8, 11, 14, 17, 20, 23, 26, 29, 31, 34, 36, 39, 42, 45, 48, 51, 53, 56, 59, 63, 66, 70, 73, 76, 79, 82, 85, 89, 92, 95, 98, 102, 105, 108, 111, 115, 118], "structure_before_relaxing_A": {"symbols": ["O", "O", "O", "O", "O", "O", "O", "O", "O", "O", "O", "O", "O", "O", "O", "O", "O", "O", "O", "O", "O", "O", "O", "O", "O", "O", "O", "O", "O", "O", "O", "O", "O", "Ta", "Ta", "Ta", "Ta", "Ta", "Ta", "Ta", "Ta", "Ta", "Ta", "Ta", "K", "K", "K", "K", "K", "K", "K", "K", "K", "K", "K", "O", "O", "O", "O", "O", "O", "O", "O", "O", "O", "O", "O", "O", "O", "O", "O", "O", "O", "O", "O", "O", "O", "O", "O", "O", "O", "O", "O", "O", "O", "O", "O", "O", "O", "O", "O", "O", "O", "O", "Zr", "Zr", "Zr", "Hf", "Hf", "Hf", "Hf", "Hf", "Hf", "Hf", "Hf", "Hf", "Hf", "Sr", "Sr", "Sr", "Sr", "Sr", "Sr", "Sr", "Sr", "Sr", "Sr", "Sr", "Sr", "Sr"], "cell": [[5.788, 0.0, 0.0], [0.0, 5.788, 0.0], [-0.003331, -0.007329, 48.334961]], "positions": [[1.443645, 1.439695, 48.334945], [1.446976, 1.447024, 7.911481], [1.446976, 1.447024, 15.822978], [4.340976, 1.446976, 7.911513], [4.340976, 1.446976, 15.82301], [1.443693, 4.333695, 48.334945], [1.447024, 4.341024, 7.911481], [1.447024, 4.341024, 15.822978], [4.341024, 4.340976, 7.911513], [4.341024, 4.340976, 15.82301], [7.4e-05, -6.8e-05, 1.977874], [7.4e-05, -6.8e-05, 9.889371], [7.4e-05, -6.8e-05, 17.800868], [2.893926, 2.893932, 1.977874], [2.893926, 2.893932, 9.889371], [2.893926, 2.893932, 17.800868], [1.446976, 1.447024, 3.955764], [1.446976, 1.447024, 11.867261], [1.446976, 1.447024, 19.778758], [4.340976, 1.446976, 3.955732], [4.340976, 1.446976, 11.867229], [4.340976, 1.446976, 19.778726], [1.447024, 4.341024, 3.955764], [1.447024, 4.341024, 11.867261], [1.447024, 4.341024, 19.778758], [4.341024, 4.340976, 3.955732], [4.341024, 4.340976, 11.867229], [4.341024, 4.340976, 19.778726], [-7.4e-05, 6.8e-05, 5.933622], [-7.4e-05, 6.8e-05, 13.845119], [2.894074, 2.894068, 5.933622], [2.894074, 2.894068, 13.845119], [2.894074, 2.894068, 21.756616], [0.0, 0.0, 0.0], [0.0, 0.0, 7.911497], [0.0, 0.0, 15.822994], [2.894, 2.894, 7.911497], [2.894, 2.894, 15.822994], [0.0, 0.0, 3.955748], [0.0, 0.0, 11.867245], [0.0, 0.0, 19.778742], [2.894, 2.894, 3.955748], [2.894, 2.894, 11.867245], [2.894, 2.894, 19.778742], [2.894052, -0.000138, 1.977874], [2.894052, -0.000138, 9.889371], [2.894052, -0.000138, 17.800868], [-5.2e-05, 2.893862, 1.977874], [-5.2e-05, 2.893862, 9.889371], [-5.2e-05, 2.893862, 17.800868], [2.893948, 0.000138, 5.933622], [2.893948, 0.000138, 13.845119], [5.2e-05, 2.894138, 5.933622], [5.2e-05, 2.894138, 13.845119], [5.2e-05, 2.894138, 21.756616], [1.249962, 1.655343, 23.496655], [1.248937, 1.653088, 31.674607], [1.247912, 1.650833, 39.852559], [4.131531, 1.247742, 24.103431], [4.130506, 1.245487, 32.281383], [4.129481, 1.243232, 40.459335], [4.131787, 1.248306, 0.302326], [1.655957, 4.539131, 23.498779], [1.654932, 4.536876, 31.676731], [1.653907, 4.534621, 39.854683], [4.537526, 4.131529, 24.105554], [4.536501, 4.129274, 32.283506], [4.535476, 4.127019, 40.461458], [4.537782, 4.132093, 0.304449], [0.409761, 0.090835, 25.854338], [0.408736, 0.08858, 34.03229], [0.407711, 0.086325, 42.210242], [2.487734, 2.980766, 25.84658], [2.486709, 2.978511, 34.024532], [2.485684, 2.976256, 42.202484], [1.265965, 1.626699, 28.193539], [1.26494, 1.624444, 36.371491], [1.263915, 1.622189, 44.549443], [4.159987, 1.264576, 27.588938], [4.158962, 1.262321, 35.76689], [4.157937, 1.260066, 43.944842], [1.626476, 4.520042, 28.191224], [1.625451, 4.517787, 36.369176], [1.624426, 4.515532, 44.547128], [4.520498, 4.157918, 27.586622], [4.519473, 4.155663, 35.764574], [4.518448, 4.153408, 43.942526], [5.377728, 5.696037, 21.747871], [5.376703, 5.693782, 29.925823], [5.375678, 5.691527, 38.103775], [5.374653, 5.689272, 46.281727], [3.298729, 2.803851, 29.933582], [3.297704, 2.801596, 38.111534], [3.296679, 2.799341, 46.289486], [-0.000256, -0.000564, 23.801105], [-0.001281, -0.002819, 31.979057], [-0.002306, -0.005074, 40.157009], [2.893744, 2.893436, 23.801105], [2.892719, 2.891181, 31.979057], [2.891694, 2.888926, 40.157009], [2.894, 2.894, 0.0], [-0.000768, -0.001691, 27.890081], [-0.001793, -0.003946, 36.068033], [-0.002818, -0.006201, 44.245985], [2.893232, 2.892309, 27.890081], [2.892207, 2.890054, 36.068033], [2.891182, 2.887799, 44.245985], [2.92494, 5.634005, 25.851241], [2.923915, 5.63175, 34.029193], [2.92289, 5.629495, 42.207145], [5.756476, 2.74114, 25.851944], [5.755451, 2.738885, 34.029896], [5.754426, 2.73663, 42.207848], [2.862548, 0.152867, 21.750969], [2.861523, 0.150612, 29.928921], [2.860498, 0.148357, 38.106873], [2.859473, 0.146102, 46.284825], [0.029987, 3.043477, 29.928218], [0.028962, 3.041222, 38.10617], [0.027937, 3.038967, 46.284122]]}, "structure_after_relaxing_A": {"symbols": ["O", "O", "O", "O", "O", "O", "O", "O", "O", "O", "O", "O", "O", "O", "O", "O", "O", "O", "O", "O", "O", "O", "O", "O", "O", "O", "O", "O", "O", "O", "O", "O", "O", "Ta", "Ta", "Ta", "Ta", "Ta", "Ta", "Ta", "Ta", "Ta", "Ta", "Ta", "K", "K", "K", "K", "K", "K", "K", "K", "K", "K", "K", "O", "O", "O", "O", "O", "O", "O", "O", "O", "O", "O", "O", "O", "O", "O", "O", "O", "O", "O", "O", "O", "O", "O", "O", "O", "O", "O", "O", "O", "O", "O", "O", "O", "O", "O", "O", "O", "O", "O", "Zr", "Zr", "Zr", "Hf", "Hf", "Hf", "Hf", "Hf", "Hf", "Hf", "Hf", "Hf", "Hf", "Sr", "Sr", "Sr", "Sr", "Sr", "Sr", "Sr", "Sr", "Sr", "Sr", "Sr", "Sr", "Sr"], "cell": [[5.788, 0.0, 0.0], [0.0, 5.788, 0.0], [-0.003331, -0.007329, 48.334961]], "positions": [[1.405966, 1.400926, 48.08381], [1.446976, 1.447024, 7.911481], [1.421482, 1.422203, 15.814161], [4.340976, 1.446976, 7.911513], [4.317513, 1.473866, 15.833193], [1.402047, 4.371878, 48.079612], [1.447024, 4.341024, 7.911481], [1.422723, 4.368195, 15.811177], [4.341024, 4.340976, 7.911513], [4.317394, 4.314971, 15.830632], [0.074569, -0.018312, 1.956429], [7.4e-05, -6.8e-05, 9.889371], [-0.01105, -0.006662, 17.796563], [2.828626, 2.854433, 2.02856], [2.893926, 2.893932, 9.889371], [2.812236, 2.897861, 17.786554], [1.417943, 1.428322, 3.984501], [1.446976, 1.447024, 11.867261], [1.457755, 1.399961, 19.849202], [4.376474, 1.422839, 3.940326], [4.340976, 1.446976, 11.867229], [4.319335, 1.464531, 19.710214], [1.467955, 4.333317, 3.983309], [1.447024, 4.341024, 11.867261], [1.456571, 4.392033, 19.857341], [4.318184, 4.328567, 3.939797], [4.341024, 4.340976, 11.867229], [4.302329, 4.346253, 19.735726], [-0.009242, -0.018182, 5.934467], [-7.4e-05, 6.8e-05, 13.845119], [2.902933, 2.869, 5.944386], [2.894074, 2.894068, 13.845119], [3.0019, 2.838298, 21.698792], [-0.031376, 0.036151, -0.016468], [0.0, 0.0, 7.911497], [0.153439, 0.000665, 15.817822], [2.894, 2.894, 7.911497], [3.043263, 2.894969, 15.821783], [0.007892, 0.158105, 3.963879], [0.0, 0.0, 11.867245], [0.134032, 0.011194, 19.777834], [2.887152, 3.062092, 3.955361], [2.894, 2.894, 11.867245], [3.050665, 2.908762, 19.770852], [2.894339, 0.069953, 1.993618], [2.894052, -0.000138, 9.889371], [2.971175, 0.005068, 17.765701], [-0.008564, 2.956938, 1.994421], [-5.2e-05, 2.893862, 9.889371], [0.086505, 2.898495, 17.787609], [2.898665, 0.047442, 5.95166], [2.893948, 0.000138, 13.845119], [-0.003411, 2.937463, 5.951332], [5.2e-05, 2.894138, 13.845119], [0.052835, 2.924751, 21.785461], [1.311191, 1.612414, 23.69564], [1.248937, 1.653088, 31.674607], [1.246375, 1.650572, 39.861428], [4.168821, 1.260408, 23.990318], [4.130506, 1.245487, 32.281383], [4.125664, 1.238271, 40.457139], [4.393487, 1.428988, -0.010566], [1.737174, 4.593083, 23.574279], [1.654932, 4.536876, 31.676731], [1.654991, 4.535665, 39.860224], [4.530324, 4.164711, 24.074388], [4.536501, 4.129274, 32.283506], [4.540076, 4.121918, 40.458178], [4.360471, 4.393695, -0.019223], [0.369921, 0.044038, 25.86373], [0.408736, 0.08858, 34.03229], [0.3822, 0.078554, 42.213711], [2.535603, 2.997186, 25.855519], [2.486709, 2.978511, 34.024532], [2.506939, 2.977058, 42.197826], [1.268002, 1.629437, 28.17597], [1.26494, 1.624444, 36.371491], [1.200158, 1.677689, 44.489567], [4.158977, 1.257154, 27.590273], [4.158962, 1.262321, 35.76689], [4.119458, 1.218117, 44.007318], [1.63594, 4.522416, 28.198736], [1.625451, 4.517787, 36.369176], [1.677339, 4.569336, 44.49703], [4.542695, 4.140406, 27.618217], [4.519473, 4.155663, 35.764574], [4.553388, 4.117517, 44.019544], [5.564662, 5.788335, 21.67888], [5.377733, 5.69993, 29.931747], [5.375678, 5.691527, 38.103775], [5.525524, 5.746037, 46.312687], [3.30049, 2.795917, 29.939416], [3.297704, 2.801596, 38.111534], [3.169337, 2.817965, 46.278904], [0.057209, -0.024008, 23.82174], [-0.001281, -0.002819, 31.979057], [-0.006552, -0.005828, 40.152174], [2.888831, 2.891705, 23.829865], [2.892719, 2.891181, 31.979057], [2.894947, 2.888783, 40.151705], [2.889944, 2.936113, -0.018143], [-0.000861, -0.003952, 27.898847], [-0.001793, -0.003946, 36.068033], [0.01494, -0.014794, 44.242556], [2.905788, 2.898837, 27.899149], [2.892207, 2.890054, 36.068033], [2.868879, 2.876789, 44.239735], [2.93085, 5.661695, 25.809925], [2.923915, 5.63175, 34.029193], [2.916641, 5.626464, 42.214953], [5.773796, 2.746767, 25.835017], [5.755451, 2.738885, 34.029896], [5.758127, 2.734593, 42.218686], [2.978215, 0.082729, 21.791454], [2.863234, 0.153476, 29.926535], [2.860498, 0.148357, 38.106873], [2.897489, 0.076818, 46.328731], [0.033339, 3.042647, 29.921014], [0.028962, 3.041222, 38.10617], [-0.033222, 2.963693, 46.328062]]}}, "run_times": ["r²SCAN relaxation of a strained layer in the DFT code, 4 runs (20 atoms): 20 to 83 s each on 16 vCPUs (AMD EPYC, Intel Xeon).", "r²SCAN bands and permittivity of a strained layer in the DFT code, 2 runs (20 atoms): 104 to 127 s each on 16 vCPUs (AMD EPYC, Intel Xeon).", "r²SCAN, HSE06, dielectric-dependent hybrid and spin–orbit levels of a strained layer in the DFT code, 2 runs (20 atoms): 160 to 221 s each on 16 vCPUs (AMD EPYC, Intel Xeon).", "r²SCAN relaxation of the superlattice (120 atoms): 252 s on 16 vCPUs (AMD EPYC)."]}